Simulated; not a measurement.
{"formula": "Ba2CuScO4", "space_group": "P4/mmm", "property": "refractive index and optical absorption", "method": {"name": "r²SCAN by independent particles, moved to HSE06's gap, without excitons, local fields, phonons or spin–orbit coupling", "program": "dft", "known_error": "In our tests on 54 crystals with direct gaps over 1.2 eV, it missed the refractive index measured below the gap by 3% on average, while Abbe numbers were about a quarter too high, and absorption near the edge was often only half the measured."}, "notes": ["The onsets share the error of HSE06's gap. In our tests on 80 compounds of Cu or Ag, HSE06 missed the measured gap by 0.35 eV on average, and was usually too narrow.", "The remaining notes are on the crystal's structure and ground state.", "r²SCAN puts Cu's and Ag's filled d levels too high, so such a compound's gap is typically 0.8 to 1.5 eV too narrow, and can close."], "caution": "Some of these results are doubtful; see the notes after them.", "structure": {"cell": {"a": 4.132, "c": 7.957}, "sites": [["Ba", "2g", 0, 0, 0.2675], ["Cu", "1c", 0.5, 0.5, 0], ["Sc", "1d", 0.5, 0.5, 0.5], ["O", "2e", 0, 0.5, 0.5], ["O", "2h", 0.5, 0.5, 0.2244]], "relaxed_in": "r²SCAN", "starting_structure": "a calculated one from the Materials Project"}, "values": {"refractive_index_at_long_wavelengths": 2.03, "electronic_permittivity": 4.13, "refractive_index_at_589_nm": 2.1, "refractive_index_at_589_nm_by_polarisation": {"across c": 2.09, "along c": 2.11}, "birefringence_at_long_wavelengths": 0.01, "birefringence_at_589_nm": 0.016, "abbe_number": 21, "onset_of_direct_absorption_at_1_per_μm_eV": 3.58, "onset_above_band_gap_eV": 0.13, "onset_of_direct_absorption_at_10_per_μm_eV": 4.59, "direct_absorption_at_589_nm_per_μm": 0, "efficiency_of_an_ideal_solar_cell_0.5_μm_thick_by_direct_absorption_percent": 0.9}, "ground_state": {"method": "r²SCAN", "program": "dft", "energy_above_hull_meV_per_atom": 0, "magnetic_order": "none"}, "notes_on_the_results": {"notes": ["Every transition is moved up by 1.09 eV, which makes the least direct gap 3.53 eV, as in HSE06. The band gap in HSE06 is 3.45 eV, and without phonons nothing is absorbed between the two.", "The transition across r²SCAN's least direct gap, at X, is weak: its Kane energy 2|p|²/m is 0.11 eV, as a mean over polarisations (0.00 across c and 0.32 along c). The first transition at that point whose mean Kane energy is 1 eV or more lies 1.18 eV higher.", "Some polarisation reaches 1 per μm at 3.53 eV, and at 4.22 eV all of them do, a spread of 0.68 eV. By axis, it is first reached at 4.22 eV across c and 3.53 eV along c.", "Up to 11 eV, the mean ε₂, smoothed, has 5 peaks, of which the lowest in energy and the most prominent are 0.84 at 4.1 eV, 5.7 at 4.9 eV, 4.6 at 7.8 eV and 4.8 at 9.3 eV.", "Spin–orbit coupling, which is left out, narrows the band gap by 0.05 eV, and may move the onsets by as much."]}, "run_times": {"this_property": ["HSE06 single point (8 atoms, 64 k-points): 8 s on 16 vCPUs (AMD EPYC).", "r²SCAN single point with independent-particle optics, 2 runs (8 atoms, 128 k-points): 9 s (1 k-point for the optics, 28 empty bands) and 75 s (43 empty bands) on 4 vCPUs (AMD EPYC).", "Together these used 7.7 vCPU-minutes."]}}